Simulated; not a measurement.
{"formula": "RbKAg2Br4", "space_group": "I222", "property": "spin–orbit splittings at the band edges", "method": {"name": "r²SCAN with spin–orbit coupling", "program": "dft", "known_error": "In our tests on 11 semiconductors with no atom heavier than tellurium, r²SCAN's split-off energies were typically 5% under the measured ones (in Carrier and Wei, arXiv:cond-mat/0403409), while its gaps are usually too narrow, and its spin splittings have had only one test against measurement (Sakano et al., arXiv:1205.3005)."}, "notes": ["The bands, and so the gap, were made self-consistent with spin–orbit coupling, with no atom moved.", "Coordinates of k are in the reciprocal axes of the conventional cell.", "The remaining notes are on the crystal's structure and ground state.", "r²SCAN+rVV10 puts Cu's and Ag's filled d levels too high, so such a compound's gap is typically 1 to 2 eV too narrow, and can close."], "values": {"r²SCAN_gap_without_the_coupling_eV": 1.91, "r²SCAN_gap_with_the_coupling_eV": 1.9, "valence_top_at": "zone-boundary point k = (0, 0, 1)", "conduction_bottom_at": "Γ", "valence_spin_splitting_meV": 0, "valence_spin_splitting_coefficient_α_eV_Å": 0.05, "conduction_spin_splitting_meV": 0, "conduction_spin_splitting_coefficient_α_eV_Å": "under 0.05"}, "structure": {"cell": {"a": 7.835, "b": 7.932, "c": 8.106}, "sites": [["Rb", "2a", 0, 0, 0], ["K", "2c", 0, 0, 0.5], ["Ag", "4j", 0, 0.5, 0.1836], ["Br", "8k", 0.2306, 0.282, 0.779]], "relaxed_in": "r²SCAN+rVV10", "starting_structure": "a calculated one from the Alexandria database"}, "ground_state": {"method": "r²SCAN+rVV10", "program": "dft", "energy_above_hull_meV_per_atom": 48, "magnetic_order": "none"}, "notes_on_the_results": {"notes": ["Without the coupling, neither edge is a threefold level that lies clear of the other bands, so no split-off energy is given.", "Spins at the valence edge: the band's two branches lie within 1 meV of each other. Near the zone-boundary point k = (0, 0, 1) they part by 2αk, with a linear coefficient α of 0.05 eV Å across [0 0 1] and next to nothing along it. The spins turn the opposite way to k as k goes round the point, in Dresselhaus's pattern. Their component along any one axis makes up at most 55% of their squared length, with each direction of k weighted by its splitting squared. Rashba's pattern makes up 0% of the spins' squared length, with the same weights.", "Spins at the conduction edge: the band's two branches lie within 1 meV of each other. Near Γ they have no splitting that is linear in k, or one with a coefficient under 0.05 eV Å. The fit gives about 0.024, which is too small to be resolved here."]}, "run_times": {"this_property": ["r²SCAN single point, 2 runs (8 atoms): 15 s (32 k-points) and 43 s (192 k-points) on 4 vCPUs (Intel Xeon).", "r²SCAN single point with band energies, 2 runs (8 atoms, 32 k-points): 13 s (bands at 16 k-points) and 35 s (bands at 51 k-points) on 4 vCPUs (Intel Xeon).", "r²SCAN+SOC single point with band energies (8 atoms, 32 k-points, with a search for the band edges over many further k-points): 28 s on 16 vCPUs (Intel Xeon).", "Together these used 15 vCPU-minutes."]}}